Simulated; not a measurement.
{"formula": "Li2PbCdF8", "space_group": "Cmmm", "property": "electric field gradients and quadrupole couplings", "method": {"name": "r²SCAN", "program": "dft", "known_error": "In our tests on 74 crystals, 83 quadrupole couplings of various elements lay typically 10% from the measured ones, and within 25% four times in five, though small ones can be far off."}, "notes": ["The gradients are for atoms at rest. Vzz is the tensor's principal value of largest size. A coupling is the size of eQVzz/h, for the isotope's tabulated quadrupole moment Q (Stone, IAEA, INDC(NDS)-0833, 2021). A site's number counts its element's sites in the structure's order.", "Spin–orbit coupling is left out, which can move the gradients at and beside Pb. In our tests it moved some heavy elements' by next to nothing, and Bi's in Bi₂Se₃ by over half.", "We haven't compared a gradient at Pb with measurement, so the known error doesn't cover it.", "The remaining notes are on the crystal's structure and ground state.", "The gap of a halide in r²SCAN is typically 25 to 35% too narrow, by our tests."], "caution": "Some of these results are doubtful; see the notes after them.", "structure": {"cell": {"a": 6.506, "b": 6.797, "c": 6.981}, "sites": [["Li", "4k", 0, 0, 0.2952], ["Pb", "2b", 0.5, 0, 0], ["Cd", "2c", 0.5, 0, 0.5], ["F", "4i", 0, 0.2014, 0], ["F", "4j", 0, 0.1887, 0.5], ["F", "8o", 0.291, 0, 0.2312]], "relaxed_in": "r²SCAN", "starting_structure": "a calculated one from the Alexandria database"}, "values": {"sites": {"Li": {"Vzz_1e21_V_per_m2": -0.027, "asymmetry": 0.1, "Vzz_axis": "along c", "isotope": "7Li", "quadrupole_coupling_size_MHz": 0.026, "highest_NQR_line_MHz": 0.013}, "Pb": {"Vzz_1e21_V_per_m2": 21.3, "asymmetry": 0.89}, "Cd": {"Vzz_1e21_V_per_m2": -14.9, "asymmetry": 0.73}, "F1": {"Vzz_1e21_V_per_m2": 16.6, "asymmetry": 0.09}, "F2": {"Vzz_1e21_V_per_m2": 6.42, "asymmetry": 0.39}, "F3": {"Vzz_1e21_V_per_m2": 11.3, "asymmetry": 0.52}}}, "ground_state": {"method": "r²SCAN", "program": "dft", "energy_above_hull_meV_per_atom": 73, "magnetic_order": "none"}, "notes_on_the_results": {"notes": ["Where the asymmetry is near 1, Vzz's sign and axis say little."]}, "run_times": {"this_property": ["r²SCAN single point with electric field gradients (12 atoms, 256 k-points): 14 s on 4 vCPUs (Intel Xeon)."]}}